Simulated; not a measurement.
{"formula": "BaO", "space_group": "Fm-3m", "property": "the electronic and static permittivities, Born charges and optical vibrations at Γ", "method": {"name": "the dielectric response, starting from the crystal as relaxed in revPBE", "program": "our DFT code", "run_in": "revPBE", "as_run": ["Our DFT code calculated the response to a field and the vibrations at Γ by perturbation theory in revPBE, for the relaxed crystal."], "by_quantity": ["birefringence: revPBE, of the electrons alone, at long wavelengths; in size", "refractive index: revPBE, of the electrons alone, at long wavelengths"], "in_general": "Perturbation theory gives the electronic permittivity and, except in most magnets, the Born charges. Where it can't take the ground state's functional, another stands in. Harmonic vibrations give the ions' part. Against measurements, r²SCAN's electronic permittivity was typically 5% off (HSE06's 2%), at worst 31% high or 66% low, and the top frequency 3%. Across 120 crystals, r²SCAN's static permittivity was typically 4% off below 20, and 21% above. Our DFT code gives the electrons' response and force constants. A repeat uses VASP. Our own scripts take slopes where runs give only forces or Berry phases, impose symmetry and sum rules, find the modes, and apply Gonze and Lee's formulas."}, "notes": ["Our DFT code calculated the response to a field and the vibrations at Γ by perturbation theory in revPBE, for the relaxed crystal."], "caution": "Some of these results are doubtful; see the notes after them.", "values": {"electronic_permittivity": 4.13, "static_permittivity": null, "refractive_index": 2.031, "birefringence": 0, "lowest_optical_vibration_at_Γ_in_cm⁻¹": 55, "highest_vibration_at_Γ_without_the_longitudinal_shift_in_cm⁻¹": 55, "highest_vibration_at_Γ_with_the_longitudinal_shift_in_cm⁻¹": 376}, "structure": {"cell": {"a": 5.623}, "sites": [["Ba", "4a", 0, 0, 0], ["O", "4b", 0.5, 0.5, 0.5]], "relaxed_in": "revPBE", "starting_structure": "a measured one from the Crystallography Open Database"}, "notes_on_the_results": {"notes": ["Electronic permittivity ε∞, with the ions held: 4.13. Well below the gap and above the vibrations, the mean gives a refractive index of 2.031.", "Born charges in e, as means over directions: Ba +2.72, O −2.72.", "The static permittivity is too unsure to count as a result. It rests on a polar vibration so soft, at 55 cm⁻¹, that a small error in the forces would change it by more than a fifth. As calculated, the static permittivity would be 195.", "Optical vibrations at Γ, without the longitudinal shift, in cm⁻¹: 55* (×3). Those marked * are infrared-active. With the field that a long polar wave brings, the highest frequency in any direction is 376 cm⁻¹."], "on_the_method": {"caveats": ["The static permittivity is too unsure to count as a result. It rests on a polar vibration so soft, at 55 cm⁻¹, that a small error in the forces would change it by more than a fifth."]}}, "run_times": {"this_calculation": ["Our DFT code, revPBE DFPT Γ-point phonons, permittivity and Born charges with their ground state (2 atoms, 7×7×7 k-mesh, 8×8×8 k-mesh for the field's response in a reduced basis): 7 s on 4 vCPUs (Intel Xeon)."]}}